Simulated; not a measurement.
{"title": "AsH₃(g) → AsH₂* + H*, at the two atoms of one dimer (bare Si and bare Si) on Si₀.₅Ge₀.₅(001)-2×1, strained to the lattice of Si (−2.0%)", "sort": "dissociative adsorption", "process": "epitaxy on Si₀.₅Ge₀.₅ from the vapour, or its doping, pretreatment or contamination", "equation": "AsH₃(g) → AsH₂* + H*", "surface": "Si₀.₅Ge₀.₅(001)-2×1, strained to the lattice of Si (−2.0%): rows of dimers, eight to a cell. It is clean. The site is the two atoms of one dimer (Si and Si), which are bare. In the equation, * marks a group on the surface.", "molecules": ["arsine"], "series": [{"series": "dissociative adsorption, as the crystal changes (reaction: AsH₃(g) → AsH₂* + H*; face: (001)-2×1; cover of the other sites: none; strain: that of growth on Si; at the two atoms of one dimer (bare Si and bare Si))", "what_changes": "the crystal", "here": "Si₀.₅Ge₀.₅"}, {"series": "dissociative adsorption, as the reaction changes (crystal: Si₀.₅Ge₀.₅; face: (001)-2×1; cover of the other sites: none; strain: that of growth on Si; at the two atoms of one dimer (bare Si and bare Si))", "what_changes": "the reaction", "here": "AsH₃(g) → AsH₂* + H*"}, {"series": "dissociative adsorption, as the site's atoms change (reaction: AsH₃(g) → AsH₂* + H*; crystal: Si₀.₅Ge₀.₅; face: (001)-2×1; cover of the other sites: none; site: the two atoms of one dimer; strain: that of growth on Si)", "what_changes": "the site's atoms", "here": "at the two atoms of one dimer (bare Si and bare Si)"}, {"series": "dissociative adsorption, as the strain changes (reaction: AsH₃(g) → AsH₂* + H*; crystal: Si₀.₅Ge₀.₅; face: (001)-2×1; cover of the other sites: none; at the two atoms of one dimer (bare Si and bare Si))", "what_changes": "the strain", "here": "that of growth on Si"}], "method": {"slab": "The slab has 7 atomic layers, and was built, before its strain, at the weighted mean of the r²SCAN+rVV10 lattice constants of Si and Ge. Its atoms are in one fixed random arrangement, apart from the site's, and other arrangements would give other values. Its lowest two layers are held, as is the underside's ending of H. The top's reconstruction and cover were chosen, and weren't tested against others. For this record DFT relaxed all but the 64 held atoms of the slab's 144 (Ge₅₅Si₅₇H₃₂), in a periodic cell of 15.37 by 15.37 Å at 90° (2.36 nm²) that is 27.5 Å high.", "dft": "Plane-wave PAW DFT in our DFT code, with a cutoff of 510 eV (around which the plane waves fade out), the single k-point (0.25, 0.25), Gaussian smearing of 0.02 eV and a dipole correction. Each gas is one molecule in a box, at the same cutoff. Structures were converged on r²SCAN+rVV10's own forces, to 0.03 eV/Å unless a doubt says otherwise, by our optimiser, in which a learned potential only chooses the next point. Each energy is then a single point with a search for lower electronic states, magnetic ones included. The values in HSE06-D3(BJ), rev-vdW-DF2 and RPBE are such single points on r²SCAN+rVV10's structures, and not those methods' own minima or saddles. RPBE has no dispersion term, so can put a state that dispersion binds, as it does a large adsorbed molecule, far too high.", "search": "Paths were searched with the potential PET-MAD (PET-MAD-S 1.6, learned from r²SCAN without spin), with D3(BJ) added. From 2 choices of reacting atoms it relaxed 215 poses with the bonds half made, tried to climb from 30 of them to saddles, and drove the bonds from 20 other starts, and found 24 paths, repeats included. Some of those tries were on this slab with its other bare atoms of group IV capped by H, since the potential can let them catch the fragments. A saddle from there was only a first guess on the bare slab. 5 of the lowest paths were then tried in DFT. The record gives one that runs downhill from the gas if there is one, and otherwise the lowest, preferring those without side reactions. Each saddle has a negative curvature in DFT, and was followed down on both sides. A lower path, or another reaction altogether, may exist. Any barrier between the gas and the path's start wasn't searched for in DFT.", "zero_point_terms": "They are harmonic, from the vibrations of 10 atoms at and around the reacting bonds, with all the others held. Each is for r²SCAN+rVV10's own states, and needn't suit a method whose value is between others. ", "warnings": "The optimiser's points go through the program's interface for dynamics, which can warn of a trajectory's energy whenever the search jumps to an unrelated structure. A real change of electronic state at a given structure shows against its single point, and is then listed as a doubt."}, "known_errors": ["This sort of step missed our check against measurements. Against 3 measured activation energies of hydrides' and HCl's sticking on Si(001) and Ge(001), with zero-point terms added and the lowest of our mechanisms for each, r²SCAN+rVV10 was off by 0.33 eV on average (98% of their mean size), and too low in each. On the same structures the error was 0.26 eV (77%) in HSE06-D3(BJ), 0.21 eV (62%) in rev-vdW-DF2, 0.19 eV (57%) in RPBE. An apparent activation energy of sticking is only a rough measure of the saddle's energy from the gas.", "In 94 random steps of this kind, a second search with two to four times the tries found a path more than 0.1 eV lower, or one with no barrier, in 6, where barriers averaged 1.0 eV. Six slower ones hadn't ended, and neither search can find a mechanism that wasn't among its routes.", "On our structures, mostly of non-metals, VASP's single points repeated 133 of r²SCAN+rVV10's barriers to 0.008 eV on average (1% of their mean size), and 159 reaction energies to 0.012 eV (1%). A finer k-mesh moved such values by under 0.01 eV on average (under 1%), and by 0.17 eV at most.", "Energies are electronic ones, extrapolated to no smearing, with no zero-point, thermal or entropy terms and no spin–orbit coupling. They hold for this slab and coverage, and the slab's size wasn't varied for this case."], "reacting_bonds": {"site_and_mechanism": "AsH₂ goes to a surface Si atom and H to the other", "bonds_to_form": ["As145–Si12", "H146–Si11"], "bonds_to_break": ["As145–H146"]}, "outcome": "One saddle was found on the path.", "values": [{"quantity": "barrier", "definition": "The energy of the saddle less that of the adsorbed complex. The path itself starts 0.15 eV above the latter, and no barrier between those two was calculated.", "eV": {"r²SCAN+rVV10": 0.74, "HSE06-D3(BJ)": 0.82, "rev-vdW-DF2": 0.73, "RPBE": 0.69}, "agreement": "The slab's 3 methods with dispersion span 0.09 eV, or 12% of r²SCAN+rVV10's value.", "zero_point_term_to_add_eV": {"r²SCAN+rVV10": -0.08}}, {"quantity": "saddle's energy from the gas", "definition": "The energy of the saddle less that of the reactants apart. It's negative where the saddle lies below the gas's level.", "eV": {"r²SCAN+rVV10": -0.34, "HSE06-D3(BJ)": -0.45, "rev-vdW-DF2": -0.16, "RPBE": 0.25}, "agreement": "The slab's 3 methods with dispersion agree on the sign, and span 0.29 eV, or 85% of r²SCAN+rVV10's value. RPBE, without dispersion, has the opposite sign to r²SCAN+rVV10.", "zero_point_term_to_add_eV": {"r²SCAN+rVV10": -0.01}}, {"quantity": "reverse barrier", "definition": "The energy of the saddle less that of the path's end.", "eV": {"r²SCAN+rVV10": 2.09, "HSE06-D3(BJ)": 2.05, "rev-vdW-DF2": 1.98, "RPBE": 1.98}, "agreement": "The slab's 3 methods with dispersion span 0.11 eV, or 5% of r²SCAN+rVV10's value.", "zero_point_term_to_add_eV": {"r²SCAN+rVV10": -0.08}}, {"quantity": "adsorption energy", "definition": "The energy of the adsorbed complex less that of the reactants apart. It's negative where the gas binds, before it reacts. Only places near the reacting sites were searched.", "eV": {"r²SCAN+rVV10": -1.08, "HSE06-D3(BJ)": -1.27, "rev-vdW-DF2": -0.89, "RPBE": -0.43}, "agreement": "The slab's 3 methods with dispersion agree on the sign, and span 0.38 eV, or 35% of r²SCAN+rVV10's value. RPBE, without dispersion, has the same sign as r²SCAN+rVV10.", "zero_point_term_to_add_eV": {"r²SCAN+rVV10": 0.07}}, {"quantity": "reaction energy", "definition": "The energy of the path's end less that of the reactants apart. It's negative where the step releases energy. The product is the minimum in which this path ends, and may not be the lowest.", "eV": {"r²SCAN+rVV10": -2.44, "HSE06-D3(BJ)": -2.5, "rev-vdW-DF2": -2.14, "RPBE": -1.73}, "agreement": "The slab's 3 methods with dispersion agree on the sign, and span 0.36 eV, or 15% of r²SCAN+rVV10's value. RPBE, without dispersion, has the same sign as r²SCAN+rVV10.", "zero_point_term_to_add_eV": {"r²SCAN+rVV10": 0.06}}], "rate_constants": {"about": "log₁₀ of rates in s⁻¹ over one saddle at one site, by harmonic transition-state theory. Each takes its method's energies, and r²SCAN+rVV10's quantum vibrations of the atoms that the zero-point terms cover, with those under 50 cm⁻¹ raised to that. The spread is that of the methods with dispersion. It isn't the whole error, since tunnelling, other paths, anharmonic motion and the other atoms' entropy are left out. None is given where a barrier is too low for the theory, or from a molecule that the method binds by under 3kT. They haven't been checked against measurements, and aren't rates of growth or etching.", "tables": [{"of": "From the gas over the saddle. It's for a free site and an ideal gas at 1 Torr, and holds while adsorbed molecules mostly desorb again. None is given where they would mostly fill the site.", "rates": [{"celsius": 400, "log10_per_second": {"r²SCAN+rVV10": 4.6, "HSE06-D3(BJ)": null, "rev-vdW-DF2": 3.2, "RPBE": 0.1}}, {"celsius": 600, "log10_per_second": {"r²SCAN+rVV10": 4.1, "HSE06-D3(BJ)": null, "rev-vdW-DF2": 3.1, "RPBE": 0.7}}, {"celsius": 800, "log10_per_second": {"r²SCAN+rVV10": 3.9, "HSE06-D3(BJ)": 4.4, "rev-vdW-DF2": 3.0, "RPBE": 1.1}, "spread_in_decades": 1.4}, {"celsius": 1000, "log10_per_second": {"r²SCAN+rVV10": 3.7, "HSE06-D3(BJ)": 4.1, "rev-vdW-DF2": 3.0, "RPBE": 1.4}, "spread_in_decades": 1.1}]}, {"of": "From the adsorbed complex over the saddle. The molecule can desorb instead, so this doesn't rank gases by how readily they react. ", "rates": [{"celsius": 400, "log10_per_second": {"r²SCAN+rVV10": 7.4, "HSE06-D3(BJ)": 6.8, "rev-vdW-DF2": 7.5, "RPBE": 7.8}, "spread_in_decades": 0.7}, {"celsius": 600, "log10_per_second": {"r²SCAN+rVV10": 8.6, "HSE06-D3(BJ)": 8.1, "rev-vdW-DF2": 8.7, "RPBE": 8.9}, "spread_in_decades": 0.6}, {"celsius": 800, "log10_per_second": {"r²SCAN+rVV10": 9.3, "HSE06-D3(BJ)": 9.0, "rev-vdW-DF2": 9.4, "RPBE": 9.6}, "spread_in_decades": 0.4}, {"celsius": 1000, "log10_per_second": {"r²SCAN+rVV10": 9.9, "HSE06-D3(BJ)": 9.5, "rev-vdW-DF2": 9.9, "RPBE": 10.1}, "spread_in_decades": 0.4}]}, {"of": "Backwards from the path's end over the saddle.", "rates": [{"celsius": 400, "log10_per_second": {"r²SCAN+rVV10": -2.2, "HSE06-D3(BJ)": -2.0, "rev-vdW-DF2": -1.4, "RPBE": -1.4}, "spread_in_decades": 0.8}, {"celsius": 600, "log10_per_second": {"r²SCAN+rVV10": 1.3, "HSE06-D3(BJ)": 1.5, "rev-vdW-DF2": 1.9, "RPBE": 1.9}, "spread_in_decades": 0.6}, {"celsius": 800, "log10_per_second": {"r²SCAN+rVV10": 3.5, "HSE06-D3(BJ)": 3.7, "rev-vdW-DF2": 4.0, "RPBE": 4.0}, "spread_in_decades": 0.5}, {"celsius": 1000, "log10_per_second": {"r²SCAN+rVV10": 5.0, "HSE06-D3(BJ)": 5.2, "rev-vdW-DF2": 5.5, "RPBE": 5.5}, "spread_in_decades": 0.5}]}]}, "notes": ["Some of this surface's bare mixed dimers have Si up, as a row's tilts were started alternating. ", "HSE06-D3(BJ)'s values are less sure, since the program warned of the surface before the step, the saddle, the path's end and the adsorbed complex (dispersion reference change)."], "states": {"about": "All of these are r²SCAN+rVV10's, unless a key names another method. An atom's number is its place in the cell, and a bonded neighbour is any atom within about 1.3 times the sum of the covalent radii, which at a saddle can be a mere contact. Energies count from the surface before the step, with any arriving gas far away. An imaginary wavenumber is from DFT's curvature along a direction that the optimiser's model gave, so its size is a lower limit. Stiff vibrations are the harmonic ones above 1300 cm⁻¹, of the atoms around the reacting bonds alone. Bader's charges are left out where their basins were doubtful, and on a slab with covalent bonds between like atoms, where their signs can mislead. Löwdin's are on another scale, and are too positive by the electrons that their orbitals miss, as their mean shows. A slab's gap and edges are those of the whole thin slab at its k-points, surface states and underside included, so they aren't the material's own. Those points omit Γ, so they can overstate even the slab's gap, and serve only to compare states. Where a molecule has no bound empty level, its LUMO is a state of its box. The dipole is the whole cell's, and is positive where its positive end is on top.", "in_order": [{"state": "the surface before the step", "is": "a minimum", "bonded_neighbours_Å": {"Si11": "Si12 2.34, Si27 2.38, Ge23 2.42", "Si12": "Si11 2.34, Ge24 2.35, Ge28 2.36"}, "loewdin_charges_e": {"Si11": -0.1, "Si12": 0.27, "mean of all atoms": 0.04}, "gap_eV": {"r²SCAN+rVV10": 0.78, "HSE06-D3(BJ)": 1.16}, "band_edges_from_the_vacuum_eV": {"r²SCAN+rVV10": {"highest_filled": -5.28, "lowest_empty": -4.5}, "HSE06-D3(BJ)": {"highest_filled": -5.42, "lowest_empty": -4.26}}, "dipole_e_Å": -0.24}, {"state": "the arriving gas", "is": "a molecule of AsH₃", "lengths_Å": {"As145–H146": 1.52}, "stiff_vibrations_per_cm": [2189, 2204, 2204], "bonded_neighbours_Å": {"As145": "H148 1.52, H147 1.52, H146 1.52", "H146": "As145 1.52"}, "loewdin_charges_e": {"As145": 0.09, "H146": 0.03, "mean of all atoms": 0.04}, "homo_lumo_gap_eV": {"r²SCAN+rVV10": 6.79, "HSE06-D3(BJ)": 6.85}}, {"state": "the adsorbed complex", "is": "a minimum off the path, the lowest that was found with the gas whole, which may lie at another site", "energy_eV": -1.08, "lengths_Å": {"As145–H146": 1.5, "As145–Si15": 2.41, "H148–Ge14": 2.85}, "stiff_vibrations_per_cm": [2119, 2263, 2281], "bonded_neighbours_Å": {"Ge14": "Si13 2.44, Si30 2.45, Si26 2.45", "Si15": "Si31 2.34, Si27 2.34, As145 2.41, Ge16 2.51", "As145": "H146 1.50, H147 1.50, H148 1.51, Si15 2.41", "H146": "As145 1.50", "H148": "As145 1.51"}, "loewdin_charges_e": {"Ge14": -0.24, "Si15": 0.11, "As145": 0.44, "H146": 0.07, "H148": 0.05, "mean of all atoms": 0.04}, "gap_eV": {"r²SCAN+rVV10": 0.76, "HSE06-D3(BJ)": 1.14}, "dipole_e_Å": 0.24, "other_bonds_since_the_reactants": "Si15–As145 formed"}, {"state": "the path's start", "is": "a minimum", "energy_eV": -0.94, "lengths_Å": {"As145–Si12": 2.42, "H146–Si11": 4.31, "As145–H146": 1.5}}, {"state": "the saddle", "is": "a saddle", "energy_eV": -0.34, "lengths_Å": {"As145–Si12": 2.4, "H146–Si11": 2.13, "As145–H146": 1.64}, "angles_deg": {"H146–As145–Si12": 86, "As145–H146–Si11": 114}, "imaginary_wavenumber_per_cm": 846, "stiff_vibrations_per_cm": [1468, 2098, 2245], "bonded_neighbours_Å": {"Si11": "Si27 2.37, Si12 2.41, Ge23 2.41", "Si12": "Ge24 2.37, Ge28 2.37, As145 2.40, Si11 2.41", "As145": "H147 1.50, H148 1.52, H146 1.64, Si12 2.40", "H146": "As145 1.64"}, "loewdin_charges_e": {"Si11": -0.13, "Si12": 0.14, "As145": 0.3, "H146": 0.06, "mean of all atoms": 0.04}, "gap_eV": {"r²SCAN+rVV10": 0.78, "HSE06-D3(BJ)": 1.16}, "dipole_e_Å": 0.17}, {"state": "the path's end", "is": "a minimum", "energy_eV": -2.44, "lengths_Å": {"As145–Si12": 2.38, "H146–Si11": 1.49, "As145–H146": 3.8}, "stiff_vibrations_per_cm": [2132, 2150, 2165], "bonded_neighbours_Å": {"Si11": "H146 1.49, Si27 2.35, Si12 2.39, Ge23 2.39", "Si12": "As145 2.38, Ge24 2.38, Ge28 2.38, Si11 2.39", "As145": "H147 1.52, H148 1.52, Si12 2.38", "H146": "Si11 1.49"}, "loewdin_charges_e": {"Si11": 0.19, "Si12": 0.16, "As145": 0.03, "H146": -0.04, "mean of all atoms": 0.03}, "gap_eV": {"r²SCAN+rVV10": 0.79, "HSE06-D3(BJ)": 1.18}, "dipole_e_Å": -0.18}]}, "structures": {"about": "Positions in Å of the reacting groups and the atoms that hold them, with the vacuum along +z. The slab is periodic in its plane, so two bonded atoms may be printed a cell apart. The minima and saddles are r²SCAN+rVV10's.", "the path's start": "Si11 8.34 7.81 15.68; Si12 10.67 7.74 15.07; Ge23 7.81 5.96 14.19; Ge24 11.44 5.69 14.12; Si27 7.86 9.52 14.08; Ge28 11.45 9.72 13.99; As145 11.95 7.80 17.13; H146 11.72 8.90 18.12; H147 11.82 6.59 18.01; H148 13.45 7.87 16.93", "the saddle": "Si11 8.41 7.80 15.53; Si12 10.78 7.74 15.08; Ge23 7.78 5.91 14.17; Ge24 11.47 5.67 14.16; Si27 7.84 9.56 14.05; Ge28 11.46 9.74 14.00; As145 10.91 7.99 17.47; H146 9.29 8.27 17.40; H147 10.90 6.61 18.04; H148 12.03 8.63 18.28", "the path's end": "Si11 8.53 7.79 15.32; Si12 10.92 7.74 15.30; Ge23 7.80 5.85 14.14; Ge24 11.46 5.73 14.15; Si27 7.84 9.62 14.01; Ge28 11.45 9.68 14.02; As145 11.66 7.98 17.55; H146 7.96 7.85 16.70; H147 11.60 6.48 17.77; H148 13.12 7.90 17.12"}, "run_times": ["relaxations with the learned potential PET-MAD and D3(BJ) (144 atoms): 28 s on 8 vCPUs (Intel Xeon).", "r²SCAN+rVV10 relaxation in our DFT code, with the learned potential PET-MAD choosing the steps, 6 runs (144 to 148 atoms): 52 to 186 s each on 16 vCPUs (AMD EPYC).", "r²SCAN+rVV10 single point in our DFT code, with a search for lower electronic states, 9 runs (144 to 148 atoms): 165 to 402 s each on 16 vCPUs (AMD EPYC, Intel Xeon).", "search for the step's paths with the learned potential PET-MAD and D3(BJ), 2 runs (148 to 162 atoms): 1,260 to 2,540 s each on 16 vCPUs (Intel Xeon).", "r²SCAN+rVV10 relaxation of a molecule in our DFT code, with the learned potential PET-MAD choosing the steps (4 atoms): 14 s on 8 vCPUs (AMD EPYC).", "r²SCAN+rVV10 single point of a molecule in our DFT code, with a search for lower electronic states (4 atoms): 15 s on 8 vCPUs (AMD EPYC).", "r²SCAN+rVV10 search for saddles and their ends in our DFT code, with the learned potential PET-MAD choosing the steps (148 atoms): 2,258 s on 16 vCPUs (AMD EPYC).", "rev-vdW-DF2 single point of a molecule in our DFT code, with a search for lower electronic states (4 atoms): 11 s on 8 vCPUs (AMD EPYC).", "RPBE single point of a molecule in our DFT code, with a search for lower electronic states (4 atoms): 7 s on 8 vCPUs (AMD EPYC).", "HSE06-D3(BJ) single point of a molecule in our DFT code, with a search for lower electronic states (4 atoms): 12 s on 8 vCPUs (AMD EPYC).", "rev-vdW-DF2 single point in our DFT code, with a search for lower electronic states (144 atoms): 89 s on 16 vCPUs (AMD EPYC).", "RPBE single point in our DFT code, with a search for lower electronic states (144 atoms): 103 s on 16 vCPUs (AMD EPYC).", "HSE06-D3(BJ) single point in our DFT code, with a search for lower electronic states (144 atoms): 30 s on one H200.", "rev-vdW-DF2 single points on 3 structures in our DFT code, with a search for lower electronic states (148 atoms): 469 s on 16 vCPUs (AMD EPYC).", "RPBE single points on 3 structures in our DFT code, with a search for lower electronic states (148 atoms): 399 s on 16 vCPUs (AMD EPYC).", "HSE06-D3(BJ) single points on 3 structures in our DFT code, with a search for lower electronic states (148 atoms): 78 s on one H200.", "r²SCAN+rVV10 force constants by finite differences in our DFT code, 4 runs (144 to 148 atoms): 641 to 1,744 s each on 16 vCPUs (AMD EPYC, Intel Xeon).", "r²SCAN+rVV10 force constants by finite differences in our DFT code (4 atoms): 38 s on 8 vCPUs (AMD EPYC)."]}